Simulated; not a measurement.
{"molecule": "OsBr", "what": "The cross section and rate for the ionisation of osmium monobromide by electrons, with its polarisability, in the gas", "formula": "BrOs", "about": "Each species is calculated as one molecule in vacuum, in its lowest form found. Molecules are chosen to fill series, and some have never been made.", "series": ["The ions of MBr, in the gas", "The ions of OsX, in the gas", "The ions of OsBrₙ, in the gas"], "method": {"structure": "The lowest form found of the neutral, a quartet, from starts that the learned potential OrbMol-v2 proposed. It was relaxed in ωB97X-D3(BJ), in PySCF.", "cross_section": "The binary-encounter-Bethe (BEB) model of Kim and Rudd (Phys. Rev. A 50, 3954), a formula with no fitted constant, on the binding and kinetic energies of Hartree–Fock orbitals from PySCF 2.15.1. Those are in def2-TZVP. The level with the largest share (92%) of the orbital that ωB97X-D3(BJ)'s ion lacks is moved to ωB97M-V's vertical ionisation energy, as is any that lies above that, and the others keep Hartree–Fock's energies, which are often too deep. The rates depend strongly on those levels, so they're rougher than the peak. It's the total over all the ions that a collision gives, but leaves out excitation followed by autoionisation. Orbitals of like energies are listed together. Atoms beyond Ne have that basis uncontracted, and SBKJC core potentials, after Huo and Kim (Chem. Phys. Lett. 319, 576). Ionisation from those cores is left out.", "on_G₀W₀'s_levels": "The same sum, on ωB97X-D3(BJ)'s orbitals in that basis, with their binding energies from PySCF's G₀W₀ (density-fitted, by analytic continuation), and with no level moved. Each estimates a band of the photoelectron spectrum, without spin–orbit coupling, though beyond about 20 eV a real band often breaks up into satellites. Levels that DFT puts deeper than 40 eV only keep DFT's energies, and are marked so. A level's make-up is Löwdin's, in the free atoms' orbitals. Each spin has levels of its own, which only roughly stand for the ion's multiplets.", "dipole_and_polarisability": "ωB97M-V without its VV10 term, in PySCF, with all electrons in x2c-TZVPPall and diffuse functions. The polarisability is the electronic part alone, from the dipole in small static fields."}, "checks_against_measurements": ["On 1 measured peak cross section of a transition metal's compound, BEB on Hartree–Fock's levels is off by 0.30 Å² (2.0%), but that is too few to judge. BEB on G₀W₀'s levels is off by 9.7%.", "The rates, and the cross sections away from the peak, aren't checked.", "On 23 measured first photoelectron bands of transition metals' compounds (mostly closed shells), G₀W₀ is off by a mean of 0.25 eV (2.6%) and at most 0.7 eV, which passes the limit of 5% that was set beforehand. Their deeper levels aren't checked.", "On 16 measured polarisabilities (of hydrides, halides, three metallocenes and OsO4), ωB97M-V is off by a mean of 0.31 Å³ (3.6%), which passes the limit of 6% that was set beforehand, as do its trends. It had no case like this one, so this counts as unchecked."], "vertical_ionisation_energy_eV": {"ωB97M-V": 8.47, "PBE0-D3(BJ)": 8.32, "r²SCAN-D4": 8.46, "B2GP-PLYP-D3(BJ)": 8.43, "CCSD(T)": 8.41}, "Hartree–Fock_orbitals_[binding_eV,kinetic_eV,electrons]": [[7.5, 22.1, 1, "moved to the ionisation energy"], [9.4, 51.3, 1], [10.3, 31.2, 2], [10.4, 29.6, 1], [11.2, 17.7, 2], [11.5, 54.9, 1], [12.4, 55.7, 1], [13.0, 23.0, 1], [14.0, 44.3, 2], [14.4, 36.7, 1], [27.5, 14.4, 2], [59.1, 57.0, 3], [65.4, 55.8, 3], [104.9, 43.0, 1], [109.3, 41.9, 1]], "BEB_cross_section_Å²": {"10 eV": 0.221, "12 eV": 1.01, "15 eV": 2.73, "20 eV": 5.26, "30 eV": 8.09, "50 eV": 9.92, "70 eV": 10.0, "100 eV": 9.5, "200 eV": 7.32, "500 eV": 4.22, "1000 eV": 2.54}, "its_peak": {"eV": 62, "Å²": 10.1}, "BEB_rate_coefficient_for_Maxwellian_electrons_m³_per_s": {"kT = 2 eV": {"value": 5.1e-16, "with_the_methods'_highest_and_lowest_ionisation_energies": [5.1e-16, 5.3e-16]}, "kT = 3 eV": {"value": 3.6e-15, "with_the_methods'_highest_and_lowest_ionisation_energies": [3.6e-15, 3.6e-15]}, "kT = 5 eV": {"value": 2e-14, "with_the_methods'_highest_and_lowest_ionisation_energies": [2e-14, 2e-14]}, "kT = 10 eV": {"value": 8.6e-14, "with_the_methods'_highest_and_lowest_ionisation_energies": [8.6e-14, 8.7e-14]}}, "on_G₀W₀'s_levels": {"G₀W₀_levels_[binding_eV,kinetic_eV,electrons,make-up]": [[7.7, 31.4, 1, "49% Os 5d, 47% Os 6s"], [7.7, 50.9, 1, "100% Os 5d"], [9.1, 34.2, 1, "50% Os 5d, 41% Os 6s"], [9.1, 52.2, 1, "98% Os 5d"], [9.3, 40.5, 2, "52% Os 5d, 48% Br 4p"], [9.8, 53.6, 1, "100% Os 5d"], [10.9, 18.8, 2, "90% Br 4p"], [12.0, 31.7, 2, "51% Br 4p, 49% Os 5d"], [12.5, 25.3, 1, "73% Br 4p"], [13.0, 28.3, 1, "64% Br 4p, 27% Os 5d"], [23.9, 14.6, 2, "92% Br 4s"], [54.4, 57.0, 3, "100% Os 5p", "DFT's"], [56.8, 56.4, 3, "100% Os 5p", "DFT's"], [96.2, 43.4, 2, "100% Os 5s", "DFT's"]], "BEB_cross_section_Å²": {"8 eV": 0.052, "10 eV": 0.721, "12 eV": 1.94, "15 eV": 4.16, "20 eV": 7.01, "30 eV": 10.1, "50 eV": 12.0, "70 eV": 12.1, "100 eV": 11.3, "200 eV": 8.62, "500 eV": 4.92, "1000 eV": 2.95}, "its_peak": {"eV": 60, "Å²": 12.1}, "BEB_rate_coefficient_for_Maxwellian_electrons_m³_per_s": {"kT = 2 eV": 9.8e-16, "kT = 3 eV": 5.8e-15, "kT = 5 eV": 2.8e-14, "kT = 10 eV": 1.1e-13}, "agreement": "Its first level, at 7.74 eV, is 5% below ωB97M-V's vertical ionisation energy without its spin–orbit shift. Its peak is 21% above that on Hartree–Fock's levels, and its rate at kT = 3 eV is 64% above theirs."}, "in_ωB97M-V": {"dipole_moment_D": 2.85, "mean_polarisability_Å³": "It has no value, since the dipole didn't change linearly with the field."}, "atoms_in_ωB97X-D3(BJ)_Å": "Os 0.000 0.000 0.000; Br 0.232 0.644 2.191", "notes_on_the_results": {"doubts": ["The spin–orbit shift, which is only rough for a transition metal's ions, is 0.30 eV for the vertical ionisation energy."]}, "run_times": ["ωB97X-D3(BJ) relaxations of a neutral species, with its vibrations, and its single points in four functionals and with spin–orbit coupling, and its ions at that structure, its Hartree–Fock orbitals and its dipole in small fields, in PySCF (2 atoms): 945 s on 4 vCPUs (AMD EPYC).", "ωB97X-D3(BJ) single points of a neutral and its cation, with the neutral's Hartree–Fock orbitals and G0W0 levels, in PySCF (2 atoms): 36 s on 4 vCPUs (AMD EPYC)."]}